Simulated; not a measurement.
{"material": "amorphous In₀.₈Y₀.₂O₁.₅ on GaN", "family": "amorphous insulators on GaN and silicon carbide", "design": {"channel": "GaN", "host": "In", "guest": "Y", "share": 0.2, "nitrogen": 0}, "what": "one cell of amorphous In₀.₈Y₀.₂O₁.₅", "formula": "In37Y9O69", "method": "Quenched from the melt with the learned potential PET-MAD, which also gave the vibrations, and relaxed with its cell in r²SCAN (our DFT code). The gap with vibrations is from one snapshot, so its difference from the gap at rest is noisy. A gap is at Γ. It passes over one filled level for every 20 anions, and up to as many empty ones that are spread over fewer than ten atoms. The optical permittivity is from r²SCAN in VASP.", "check_against_measurements": {"summary": "Barriers for holes were compared with 18 photoemission values from three groups, mostly of simple oxides on GaN. A change of insulator within one group's values was 0.63 eV off, against 1.03 eV for predicting no change, but among the metal oxides alone it was hardly better than predicting no change. Barriers for electrons failed the same check (1.6 eV off, no better than no change), and oxynitrides, the interface's own dipole and the other properties are unchecked.", "properties": {"barrier for holes": {"bar": "missed, with an error in a change of 0.63 eV, where 0.5 was allowed and predicting no change gives 1.03", "least_change_taken_as_resolved": "0.65 eV"}}, "failed": {"barrier for electrons": "an error in a change of 1.63 eV, against a bar of 0.50 and 1.60 for predicting no change"}}, "known_limit": "Against 12 measured cases on GaN and SiC, ten of this method's conduction edges were within about 0.8 eV, as often high as low. MgO's was about 3 eV too low, and that of an oxide of Al and Ti 1.5 eV too high. So a change in the barrier for electrons between insulators was no better than predicting none.", "caveats": ["By our own rule, a cell is partly crystallised if its cations' strongest Bragg peak is over half a perfect crystal's. Glassy ones have 0.15 to 0.4 of it, and some lie between.", "The hybrid's gaps of these glasses can miss those of real films by about 2 eV either way. Silica's is 9.9 eV against a measured 8.9 (Afanas'ev and Stesmans, 2000), and MgO's barriers on GaN are 2.3 eV for holes and 0.1 for electrons, against a measured 1.2 and 2.8 (Supardan and colleagues, 2019)."], "quench_ps": 13.8, "partly_crystallised": false, "density_g_cm3": 6.226, "optical_permittivity_zz": 4.165, "gap_ev": {"r2scan": 1.749, "hse06": 2.7, "dielectric_dependent_pbe0": 3.333, "dielectric_dependent_pbe0_with_vibrations": 3.216}, "cations": {"In": {"anions_around": 5.351, "median_bond_angstrom": 2.147}, "Y": {"anions_around": 6.333, "median_bond_angstrom": 2.31}}, "largest_force_left_ev_angstrom": 0.048, "structure_from_learned_potential": {"lattice_angstrom": [[11.795, 0.0, 0.0], [0.0, 11.795, 0.0], [0.0, 0.0, 11.795]], "sites_fractional": [["O", 0.7008, 0.0744, 0.6563], ["O", 0.2471, 0.8878, 0.28], ["O", 0.7779, 0.3877, 0.0264], ["O", 0.6106, 0.7415, 0.7869], ["In", 0.3357, 0.04, 0.752], ["In", 0.7541, 0.2591, 0.1387], ["In", 0.6626, 0.4881, 0.2731], ["In", 0.488, 0.6708, 0.4432], ["O", 0.0367, 0.4127, 0.3841], ["Y", 0.7289, 0.0861, 0.8631], ["O", 0.0215, 0.7663, 0.725], ["In", 0.6948, 0.9972, 0.1447], ["Y", 0.879, 0.3133, 0.3909], ["O", 0.1813, 0.1161, 0.8152], ["In", 0.4474, 0.421, 0.513], ["In", 0.6115, 0.7531, 0.1711], ["In", 0.7255, 0.77, 0.9312], ["O", 0.0705, 0.2563, 0.643], ["O", 0.5623, 0.4695, 0.8814], ["In", 0.1932, 0.3371, 0.3561], ["O", 0.4297, 0.8322, 0.4825], ["In", 0.4392, 0.7952, 0.8666], ["O", 0.7887, 0.5334, 0.3909], ["In", 0.3719, 0.1654, 0.5118], ["O", 0.6787, 0.8744, 0.5264], ["O", 0.9194, 0.3051, 0.1945], ["In", 0.0121, 0.7951, 0.5476], ["Y", 0.4507, 0.3087, 0.8259], ["O", 0.6325, 0.7446, 0.347], ["O", 0.1487, 0.0515, 0.0455], ["O", 0.6146, 0.6201, 0.5631], ["O", 0.403, 0.1238, 0.9074], ["O", 0.1993, 0.7592, 0.5742], ["In", 0.9491, 0.9191, 0.7865], ["O", 0.183, 0.1596, 0.3719], ["O", 0.8682, 0.6639, 0.914], ["O", 0.1481, 0.7746, 0.0958], ["O", 0.2865, 0.3308, 0.5171], ["O", 0.9512, 0.6849, 0.1936], ["In", 0.7678, 0.7182, 0.4557], ["In", 0.7518, 0.5007, 0.5664], ["In", 0.7413, 0.4025, 0.8581], ["O", 0.5289, 0.4087, 0.6683], ["Y", 0.5542, 0.9209, 0.3825], ["O", 0.7662, 0.3272, 0.5528], ["O", 0.1147, 0.6132, 0.8785], ["O", 0.5257, 0.4229, 0.1546], ["O", 0.3521, 0.3333, 0.999], ["In", 0.0367, 0.5529, 0.2709], ["O", 0.7718, 0.9045, 0.8147], ["In", 0.1817, 0.8948, 0.9634], ["In", 0.1902, 0.052, 0.2294], ["Y", 0.0269, 0.834, 0.2827], ["O", 0.9261, 0.094, 0.8652], ["O", 0.6528, 0.253, 0.8168], ["O", 0.5149, 0.5044, 0.3717], ["O", 0.0114, 0.0027, 0.2119], ["O", 0.7066, 0.314, 0.3019], ["In", 0.5266, 0.5505, 0.029], ["In", 0.2079, 0.6984, 0.7434], ["O", 0.1085, 0.3016, 0.9657], ["In", 0.0311, 0.2287, 0.8128], ["O", 0.0007, 0.8808, 0.9528], ["In", 0.434, 0.2716, 0.1414], ["O", 0.2684, 0.0363, 0.5787], ["O", 0.4782, 0.9335, 0.7623], ["O", 0.2584, 0.8627, 0.8105], ["O", 0.4382, 0.1832, 0.6794], ["In", 0.3815, 0.5118, 0.2422], ["O", 0.284, 0.3938, 0.7983], ["O", 0.3623, 0.5745, 0.5318], ["O", 0.3497, 0.3371, 0.2803], ["In", 0.9685, 0.0358, 0.0448], ["In", 0.2452, 0.1832, 0.9712], ["O", 0.5299, 0.2646, 0.4818], ["O", 0.4514, 0.0748, 0.3852], ["In", 0.3124, 0.7643, 0.1594], ["O", 0.5361, 0.9197, 0.1927], ["O", 0.3365, 0.1208, 0.1368], ["O", 0.3571, 0.8707, 0.02], ["O", 0.6689, 0.5924, 0.1354], ["In", 0.96, 0.3813, 0.036], ["In", 0.195, 0.6015, 0.4852], ["Y", 0.8143, 0.01, 0.4967], ["In", 0.6289, 0.239, 0.6334], ["In", 0.5494, 0.5814, 0.7321], ["In", 0.1879, 0.3835, 0.658], ["O", 0.8855, 0.8456, 0.4186], ["O", 0.7565, 0.838, 0.0978], ["O", 0.8743, 0.6514, 0.5837], ["Y", 0.9441, 0.5922, 0.7561], ["In", 0.5875, 0.1835, 0.3374], ["O", 0.0646, 0.683, 0.4004], ["O", 0.7558, 0.5275, 0.7409], ["In", 0.6314, 0.8941, 0.6904], ["O", 0.2188, 0.5254, 0.3184], ["O", 0.9301, 0.3851, 0.8464], ["O", 0.9238, 0.1495, 0.4482], ["O", 0.8062, 0.1076, 0.0589], ["O", 0.5868, 0.1728, 0.1545], ["In", 0.4567, 0.0172, 0.048], ["Y", 0.2233, 0.4776, 0.9607], ["O", 0.9573, 0.9755, 0.6212], ["O", 0.6147, 0.0017, 0.9772], ["O", 0.7019, 0.0436, 0.3336], ["In", 0.2671, 0.889, 0.4682], ["O", 0.4307, 0.6886, 0.2594], ["O", 0.0962, 0.927, 0.4444], ["In", 0.007, 0.6829, 0.0236], ["Y", 0.0806, 0.0974, 0.5304], ["O", 0.3797, 0.6452, 0.7934], ["O", 0.3459, 0.5771, 0.0722], ["O", 0.1212, 0.5447, 0.642], ["O", 0.0694, 0.5099, 0.0898], ["O", 0.5512, 0.7283, 0.9987]]}, "structure_after_r2scan": {"lattice_angstrom": [[11.661, 0.165, 0.079], [0.165, 11.878, 0.057], [0.079, 0.057, 11.85]], "sites_fractional": [["O", 0.7003, 0.0738, 0.6537], ["O", 0.2473, 0.887, 0.2789], ["O", 0.7735, 0.3838, 0.0233], ["O", 0.6129, 0.7417, 0.7848], ["In", 0.3351, 0.0432, 0.753], ["In", 0.7521, 0.2561, 0.137], ["In", 0.6656, 0.4842, 0.2733], ["In", 0.4895, 0.6681, 0.4405], ["O", 0.0343, 0.4111, 0.3787], ["Y", 0.7279, 0.0848, 0.8628], ["O", 0.0186, 0.7666, 0.7244], ["In", 0.6944, 0.9937, 0.1439], ["Y", 0.8785, 0.3131, 0.387], ["O", 0.1808, 0.1202, 0.817], ["In", 0.4488, 0.4195, 0.5142], ["In", 0.6117, 0.7498, 0.1705], ["In", 0.7242, 0.7719, 0.9296], ["O", 0.0695, 0.2581, 0.6439], ["O", 0.5608, 0.469, 0.8796], ["In", 0.195, 0.3371, 0.3574], ["O", 0.4302, 0.8293, 0.4799], ["In", 0.4395, 0.7947, 0.8646], ["O", 0.7955, 0.5269, 0.3871], ["In", 0.3718, 0.166, 0.5152], ["O", 0.6791, 0.875, 0.5252], ["O", 0.9174, 0.3003, 0.1903], ["In", 0.0129, 0.7989, 0.548], ["Y", 0.4489, 0.3096, 0.8255], ["O", 0.6355, 0.7422, 0.3458], ["O", 0.1504, 0.0501, 0.0456], ["O", 0.6156, 0.619, 0.5613], ["O", 0.4031, 0.1223, 0.9085], ["O", 0.2006, 0.7598, 0.5746], ["In", 0.9519, 0.9217, 0.7871], ["O", 0.1817, 0.1613, 0.3732], ["O", 0.8683, 0.6636, 0.9161], ["O", 0.1471, 0.775, 0.0984], ["O", 0.2857, 0.3329, 0.5175], ["O", 0.9517, 0.6908, 0.1974], ["In", 0.7712, 0.7195, 0.4537], ["In", 0.758, 0.5018, 0.5648], ["In", 0.7409, 0.4, 0.8549], ["O", 0.5297, 0.4076, 0.6685], ["Y", 0.5548, 0.9198, 0.3824], ["O", 0.7673, 0.3294, 0.5516], ["O", 0.1161, 0.6168, 0.8801], ["O", 0.5277, 0.4199, 0.153], ["O", 0.3514, 0.3326, 0.9981], ["In", 0.034, 0.5561, 0.2745], ["O", 0.7725, 0.9048, 0.8128], ["In", 0.1816, 0.8934, 0.9655], ["In", 0.1892, 0.0531, 0.2322], ["Y", 0.032, 0.8368, 0.2827], ["O", 0.9253, 0.0965, 0.8643], ["O", 0.6539, 0.252, 0.8152], ["O", 0.5162, 0.5014, 0.3717], ["O", 0.0103, 0.0049, 0.2126], ["O", 0.7052, 0.3097, 0.3012], ["In", 0.5304, 0.5488, 0.0286], ["In", 0.2077, 0.7005, 0.7444], ["O", 0.1058, 0.3018, 0.9683], ["In", 0.0298, 0.2317, 0.8148], ["O", 0.9991, 0.8835, 0.9543], ["In", 0.4338, 0.2717, 0.1391], ["O", 0.2684, 0.0371, 0.5802], ["O", 0.4771, 0.9336, 0.7611], ["O", 0.2559, 0.8627, 0.8108], ["O", 0.4337, 0.1859, 0.6817], ["In", 0.3828, 0.5099, 0.2424], ["O", 0.28, 0.3963, 0.7997], ["O", 0.3635, 0.5743, 0.5314], ["O", 0.3536, 0.3354, 0.2821], ["In", 0.9699, 0.0391, 0.0451], ["In", 0.2438, 0.1837, 0.9733], ["O", 0.531, 0.2614, 0.4832], ["O", 0.4512, 0.0748, 0.3882], ["In", 0.3135, 0.7625, 0.1585], ["O", 0.5349, 0.9175, 0.1932], ["O", 0.3345, 0.1233, 0.139], ["O", 0.3578, 0.8699, 0.0197], ["O", 0.671, 0.5886, 0.1366], ["In", 0.9568, 0.385, 0.0371], ["In", 0.1953, 0.6028, 0.4871], ["Y", 0.8136, 0.0109, 0.4955], ["In", 0.6321, 0.2408, 0.6326], ["In", 0.5525, 0.5815, 0.7306], ["In", 0.1853, 0.3838, 0.6601], ["O", 0.8868, 0.8475, 0.4188], ["O", 0.7557, 0.834, 0.0958], ["O", 0.8743, 0.6504, 0.5822], ["Y", 0.9435, 0.594, 0.7568], ["In", 0.5862, 0.1818, 0.3372], ["O", 0.0645, 0.6851, 0.4021], ["O", 0.7549, 0.527, 0.7393], ["In", 0.6338, 0.8946, 0.6897], ["O", 0.2187, 0.5256, 0.321], ["O", 0.9315, 0.39, 0.8451], ["O", 0.9213, 0.1498, 0.449], ["O", 0.8035, 0.1049, 0.0577], ["O", 0.5865, 0.1703, 0.1559], ["In", 0.4538, 0.0148, 0.0493], ["Y", 0.2219, 0.4793, 0.9632], ["O", 0.9578, 0.9769, 0.6214], ["O", 0.6146, 1.0, 0.9779], ["O", 0.7027, 0.0402, 0.3317], ["In", 0.2673, 0.8906, 0.4697], ["O", 0.4335, 0.685, 0.2575], ["O", 0.096, 0.9309, 0.4435], ["In", 0.0051, 0.6857, 0.0264], ["Y", 0.0788, 0.1001, 0.5327], ["O", 0.3823, 0.6476, 0.7907], ["O", 0.3453, 0.5765, 0.073], ["O", 0.1191, 0.5461, 0.6431], ["O", 0.0647, 0.5108, 0.0911], ["O", 0.5515, 0.726, 0.9985]]}, "run_times": ["r²SCAN and HSE06 on the channel's crystal in our DFT code (4 atoms): 11 s on 16 vCPUs (Intel Xeon).", "melt, quench and vibrations of the glass with PET-MAD, 6 runs (115 atoms): 1,136 to 2,572 s each on 4 vCPUs (AMD EPYC, Intel Xeon).", "r²SCAN relaxation of the glass in our DFT code, 6 runs (115 atoms): 101 to 477 s each on 16 vCPUs (AMD EPYC, Intel Xeon).", "levels of the glass in our DFT code, once with HSE06 and twice with dielectric-dependent PBE0, 6 runs (115 atoms): 324 to 679 s each on 16 vCPUs (AMD EPYC, Intel Xeon).", "melt and quench of the insulator on the channel with PET-MAD, 10 runs (302 atoms): 774 to 1,730 s each on 16 vCPUs (AMD EPYC, Intel Xeon).", "r²SCAN relaxation of the stack in our DFT code, 10 runs (392 atoms): 399 to 1,588 s each on 16 vCPUs (AMD EPYC, Intel Xeon)."]}